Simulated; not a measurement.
{"formula": "S", "space_group": "R-3", "property": "relaxed structure and ground state", "method": {"name": "vdW-DF2", "program": "VASP 6.6.1", "in_general": "The crystal is relaxed with density functional theory in VASP, a plane-wave PAW code, using vdW-DF2, a nonlocal van der Waals functional, with spin. DFT starts from a learned potential's guess (PET-MAD or PET-OMat) where that lies near the starting structure, and from the starting structure too where the guess goes far. A few collinear magnetic orders are tried wherever a moment survives, and the relaxation keeps the starting symmetry unless such an order lowers it. All this is at 0 K, for perfectly ordered crystals, without zero-point energy, spin–orbit coupling or a Hubbard U. VASP gives the energies, forces and stresses, and our own optimiser moves the atoms and the cell, with the stress corrected for the finite cutoff."}, "values": {"volume_Å3_per_atom": 26.57, "density_g_per_cm3": 2.0, "formation_energy_eV_per_atom": 0.046, "band_gap_eV": 1.79, "least_direct_gap_eV": 1.94, "magnetic_order": "none"}, "structure": {"cell": {"a": 11.107, "c": 4.477}, "sites": [["S", "18f", 0.041, 0.1901, 0.1021]], "relaxed_in": "vdW-DF2", "starting_structure": "a measured one from the Crystallography Open Database", "before_relaxation": {"space_group": "R-3", "cell": {"a": 10.818, "c": 4.28}, "sites": [["S", "18f", 0.0428, 0.1882, 0.1055]]}}, "measured": ["Measured at an unlisted temperature: a = 10.818 Å and c = 4.280 Å (Donohue et al., Journal of the American Chemical Society, 1961; COD 9012311). The relaxed volume is 10.3% larger. In the measured cell, the relaxed fractional coordinates put every atom within 0.04 Å of its measured place."], "notes_on_the_results": {"notes": ["Relaxed S: space group R-3, 6 atoms in the primitive cell, 26.57 Å³ per atom, 2.00 g/cm³", "Neighbours: S has 2 S at 2.13 Å (103° apart).", "The strongest bonds, judged by their lengths, form separate S₆ groups, and the shortest contact between those is S–S at 3.55 Å.", "DFT ends in this structure both from the starting structure and from a learned potential's guess.", "Formation energy: 0.046 eV per atom, from orthorhombic S₈ (space group Fddd).", "Magnetism: no moments survive from a start with parallel spins.", "Band gap (vdW-DF2): 1.79 eV, indirect, from the zone-boundary point k = (0, 1, 0.5) to a point near k = (0.5, −0.43, 0.15). The least direct gap is 1.94 eV, at the zone-boundary point k = (0, 1, 0.5). Here k is in the reciprocal axes of the conventional cell."]}, "run_times": {"this_calculation": ["VASP, vdW-DF2 single point, 2 runs (6 atoms, spin-polarised, light settings): 25 s (54 k-points) and 26 s (32 k-points) on 16 vCPUs (AMD EPYC).", "The learned potential PET-OMat, finite-difference Hessian to precondition DFT's relaxation, 3 runs (6 atoms): 10 to 12 s each on 4 vCPUs (Intel Xeon), summing to 33 s.", "VASP, vdW-DF2 relaxation, 3 runs (6 atoms): from 68 s (28 k-points, 5 steps) to 95 s (135 k-points, 3 steps) on 16 vCPUs, summing to 4.2 min.", "VASP, vdW-DF2 single point with band energies (6 atoms, 56 k-points, bands at 121 k-points): 58 s on 16 vCPUs (AMD EPYC).", "Together these used 98 vCPU-minutes."]}}